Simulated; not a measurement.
{"material": "amorphous SiO₂/largely crystalline HfO₂ with an oxide layer of 75% Dy and 25% Gd", "family": "dipole layers between amorphous silica and largely crystalline hafnia", "design": {"dopant": "Gd", "codopant": "Dy", "share": 75}, "added_cations_1e14_per_cm2": {"Dy": 5.44, "Gd": 1.81}, "method": "Learned potentials made this structure. NEP89 quenched the two films, and PET-MAD relaxed them, and then, with every mass set to 25 u, melted the middle of the stack at 5000 K, held it at 3200 K for 4.5 ps, cooled it to 1400 K in 9 ps and then to 100 K, and relaxed it. r²SCAN in VASP at 420 eV (PAW, Γ point, dipole correction) then relaxed it for up to 12 steps, towards 0.12 eV/Å. Atoms tagged 0 stayed where the potentials put them, and those tagged 2 moved as one body. A threshold shift is the vacuum step of a blank, which is the same stack with a layer of HfO₂, less this stack's. The learned potential is poor for open 4f shells, so it melted Y in place of Dy, and only the DFT relaxation tells the two apart. There Dy is trivalent, with its 4f electrons held in the core, so their levels are left out of the gap. The learned potential is poor for open 4f shells, so it melted Y in place of Gd, and only the DFT relaxation tells the two apart. There Gd is trivalent, with its 4f electrons held in the core, so their levels are left out of the gap. Our DFT code has no PAW file of Eu, Gd or Yb with 4f in the core, so VASP calculated these cells. The undoped ones are our DFT code's.", "check_against_measurements": "This method missed its check: for six elements, differences between mean shifts were 0.32 V off, where 0.25 was allowed and predicting no change gives 0.44. That supports a large change's direction, and not its size. The other quantities are unchecked. Measured with Dy alone, in other stacks: about −0.25 V from a 1 nm cap, of which an unknown share reached the interface (Van Elshocht et al., Journal of Vacuum Science and Technology B 27, 209, 2009). Measured with Gd alone, in other stacks: about −0.35 V from a cap of unknown dose, though +0.11 V without the gate's silicon overlayer (Caraveo-Frescas et al., Applied Physics Letters, 2012).", "limits": "There is no silicon channel, gate metal or fixed charge, and the layer was put at the interface by hand. The potentials have no explicit long-range electrostatics. PET-MAD's energies favour large dipoles more than r²SCAN's do, so it probably exaggerates differences between layers. The slab's free faces can set its gap. The melt's height is fixed by an assumed volume for each oxide, which the added thickness mostly repeats.", "note": "This is one small glass. Its step scatters from glass to glass by 0.6 to 1.2 V, depending on the layer, so only the mean of many is a prediction. A state's shares are of its weight inside VASP's PAW spheres, and another division would give other shares.", "caution": "Some of these results are doubtful; see the notes after them.", "zero_of_the_shifts": "The blank only adds HfO₂ to HfO₂, which should shift nothing, yet its vacuum step lies 0.26 ± 0.05 V from that of the stack with no layer, for an unknown cause. So the zero of these shifts is unsure by about that much, and those from the blank were mostly more negative than the measured ones.", "threshold_shift_of_all_cells_V": {"mean": -0.451, "standard_error": 0.075, "cells": 128, "mean_from_the_stack_with_no_layer": -0.186}, "r2SCAN": {"vacuum_step_hafnia_less_silica_eV": -1.045, "slab_gap_eV": 3.873, "highest_filled_state_shares": {"Si": 0.01, "O": 0.98, "Hf": 0.0, "Dy": 0.01, "Gd": 0.0}, "lowest_empty_state_shares": {"Si": 0.0, "O": 0.15, "Hf": 0.82, "Dy": 0.03, "Gd": 0.0}, "threshold_shift_V": 0.648, "largest_force_left_eV_per_angstrom": 0.094, "dopants": {"Dy": {"effective_coordination_number": 5.03, "oxygen_bond_angstrom": 2.271, "share_of_its_oxygens_on_Si": 0.57, "share_of_its_oxygens_on_Hf": 0.48}, "Gd": {"effective_coordination_number": 6.01, "oxygen_bond_angstrom": 2.329, "share_of_its_oxygens_on_Si": 0.31, "share_of_its_oxygens_on_Hf": 0.77}}, "Si_O_Si_bridges": 40, "oxygens_on_one_Si": 17, "O_O_bonds": 0}, "structure_from_the_learned_potentials": {"cell_angstrom": [10.5, 10.5, 30.0], "elements": "Si O O Si Si Si Si O O Si Si O Si O O O O O O Si O O Si O O O O Si O Si O Si O O O O O O Si O O O Si O Si O Si Si O Si O Si Si O O Si O O O O O O O Si O Si O O O O O O O O O O Hf O O O O O O Hf Hf O Hf Hf Hf Hf O Hf O O Hf Hf Hf O O O O O O Hf Hf O O O O O O O Hf O O Hf O O O O O Hf O Hf O O O O O O O Hf O Hf O Hf Hf O O O Hf O Hf Hf Dy Gd O O Dy O O O O O O Dy O Dy O Gd Dy Dy O O", "tags": "11100111110010101000110110011010100010101011100001110010100110110111010111121121121111111211121121112122112111212211122121112212122112112111221111111111111111111111", "positions_angstrom": [[1.877, 4.748, 16.479], [4.955, 4.435, 10.575], [1.869, 7.294, 12.996], [3.596, 3.694, 6.512], [5.059, 10.08, 8.332], [10.331, 4.336, 12.926], [2.37, 5.75, 12.546], [9.358, 0.369, 12.277], [3.382, 0.212, 17.831], [1.903, 8.88, 12.546], [6.963, 6.134, 8.1], [6.933, 4.547, 8.39], [10.416, 10.45, 11.162], [4.485, 0.013, 5.122], [6.708, 5.904, 11.908], [4.47, 0.942, 7.636], [10.045, 5.24, 11.553], [0.477, 1.61, 7.779], [4.698, 9.013, 7.184], [1.615, 8.083, 6.971], [3.876, 5.541, 13.088], [10.384, 5.798, 9.217], [4.222, 6.594, 6.465], [5.885, 1.746, 14.817], [7.552, 3.634, 10.71], [10.227, 4.294, 7.122], [6.672, 10.283, 8.499], [4.832, 9.588, 11.372], [6.151, 3.423, 12.814], [5.058, 1.201, 6.119], [10.008, 7.857, 14.941], [3.952, 9.093, 5.721], [10.002, 0.008, 9.619], [4.401, 7.62, 5.185], [2.312, 8.982, 5.762], [0.42, 6.954, 6.899], [0.572, 8.943, 11.555], [8.428, 6.353, 7.397], [4.381, 3.267, 9.556], [5.656, 6.439, 7.208], [2.675, 2.33, 12.966], [4.059, 3.789, 8.06], [2.108, 2.297, 11.443], [3.263, 2.384, 10.324], [7.104, 3.185, 9.209], [4.502, 2.638, 5.668], [7.608, 0.792, 7.6], [0.862, 3.185, 7.596], [8.03, 2.126, 8.471], [6.836, 7.305, 10.985], [5.757, 0.181, 12.061], [0.751, 4.794, 10.261], [9.959, 5.845, 7.638], [2.048, 3.235, 6.496], [8.232, 8.005, 11.161], [10.395, 0.1, 8.033], [6.65, 6.964, 9.433], [1.39, 3.783, 9.023], [3.802, 5.15, 5.864], [3.345, 9.332, 12.025], [7.467, 7.982, 13.814], [8.996, 0.065, 7.171], [3.838, 8.058, 15.307], [6.301, 4.356, 11.53], [0.916, 9.347, 7.772], [2.186, 1.29, 17.293], [5.719, 2.362, 9.404], [4.485, 9.761, 9.789], [6.688, 1.162, 6.284], [2.066, 5.611, 10.942], [2.917, 7.122, 7.38], [9.404, 5.346, 13.923], [1.366, 0.762, 20.81], [6.379, 1.846, 20.128], [5.782, 10.466, 18.373], [6.729, 0.276, 24.878], [9.613, 5.716, 15.897], [2.972, 3.935, 15.726], [8.658, 6.052, 23.238], [9.095, 7.564, 21.101], [6.212, 4.76, 18.954], [9.923, 4.012, 22.497], [7.368, 7.084, 18.783], [9.575, 0.342, 18.678], [9.284, 7.668, 18.985], [1.828, 1.22, 15.767], [4.553, 1.776, 18.851], [5.833, 6.381, 20.054], [0.188, 2.389, 21.463], [5.256, 5.852, 23.747], [9.133, 4.889, 19.929], [5.538, 2.38, 21.977], [4.69, 7.125, 18.497], [3.569, 9.444, 23.706], [6.495, 10.138, 20.199], [10.306, 5.911, 21.836], [7.595, 7.63, 22.532], [2.247, 5.301, 17.999], [2.338, 8.362, 18.023], [2.7, 8.186, 20.869], [6.641, 4.854, 24.722], [5.6, 5.412, 15.451], [0.361, 7.553, 23.002], [5.489, 9.895, 23.688], [2.197, 9.853, 19.57], [6.265, 8.302, 20.978], [7.402, 2.719, 22.788], [6.315, 5.988, 22.008], [1.276, 6.045, 15.677], [3.915, 5.671, 20.515], [1.98, 2.515, 22.623], [8.315, 1.393, 17.573], [2.733, 0.587, 22.45], [6.054, 7.923, 23.858], [10.149, 6.443, 17.733], [8.234, 8.806, 15.431], [0.729, 6.43, 19.948], [6.374, 0.308, 22.07], [4.614, 4.139, 22.724], [6.36, 9.392, 16.108], [3.502, 6.584, 24.25], [2.91, 4.137, 21.602], [0.216, 9.168, 19.831], [0.263, 4.704, 18.856], [8.537, 9.31, 23.149], [9.881, 0.844, 22.593], [0.385, 4.051, 16.836], [8.893, 2.439, 24.827], [2.799, 2.547, 18.072], [1.829, 5.678, 22.215], [4.449, 1.33, 23.274], [2.717, 6.771, 19.318], [9.61, 2.151, 19.749], [8.171, 0.968, 23.708], [1.297, 3.764, 20.33], [10.179, 9.356, 21.898], [8.295, 4.095, 23.923], [8.438, 10.045, 20.177], [3.869, 0.157, 20.608], [8.222, 0.332, 14.977], [2.452, 7.711, 23.005], [1.447, 9.642, 22.754], [6.717, 0.906, 16.396], [6.655, 5.659, 17.118], [4.455, 3.474, 14.311], [7.753, 3.171, 18.871], [9.866, 2.884, 13.44], [7.927, 6.882, 16.204], [5.351, 7.045, 13.989], [5.804, 2.452, 17.499], [0.99, 0.538, 18.13], [8.205, 4.455, 16.968], [5.516, 8.087, 11.597], [9.134, 9.146, 17.551], [1.368, 4.764, 13.36], [1.654, 8.153, 15.603], [0.872, 3.356, 11.278], [7.318, 1.31, 13.083], [1.501, 9.661, 13.898], [9.434, 7.281, 12.702], [4.565, 8.85, 17.196], [0.813, 1.318, 13.897], [4.122, 2.843, 20.559], [1.287, 0.854, 11.455]]}, "structure_after_r2SCAN": {"cell_angstrom": [10.5, 10.5, 30.0], "elements": "Si O O Si Si Si Si O O Si Si O Si O O O O O O Si O O Si O O O O Si O Si O Si O O O O O O Si O O O Si O Si O Si Si O Si O Si Si O O Si O O O O O O O Si O Si O O O O O O O O O O Hf O O O O O O Hf Hf O Hf Hf Hf Hf O Hf O O Hf Hf Hf O O O O O O Hf Hf O O O O O O O Hf O O Hf O O O O O Hf O Hf O O O O O O O Hf O Hf O Hf Hf O O O Hf O Hf Hf Dy Gd O O Dy O O O O O O Dy O Dy O Gd Dy Dy O O", "tags": "11100111110010101000110110011010100010101011100001110010100110110111010111121121121111111211121121112122112111212211122121112212122112112111221111111111111111111111", "positions_angstrom": [[1.79, 4.781, 16.453], [4.962, 4.449, 10.568], [1.828, 7.288, 12.991], [3.596, 3.694, 6.512], [5.059, 10.08, 8.332], [10.248, 4.341, 12.921], [2.311, 5.741, 12.548], [9.397, 0.342, 12.303], [3.223, 0.236, 17.754], [1.896, 8.873, 12.549], [6.963, 6.134, 8.1], [6.933, 4.547, 8.39], [10.429, 10.441, 11.15], [4.485, 0.013, 5.122], [6.713, 5.925, 11.889], [4.47, 0.942, 7.636], [10.002, 5.225, 11.533], [0.477, 1.61, 7.779], [4.698, 9.013, 7.184], [1.615, 8.083, 6.971], [3.824, 5.531, 13.075], [10.374, 5.795, 9.216], [4.222, 6.594, 6.465], [5.798, 1.752, 14.771], [7.545, 3.629, 10.717], [10.227, 4.294, 7.122], [6.672, 10.283, 8.499], [4.818, 9.598, 11.374], [6.131, 3.461, 12.824], [5.058, 1.201, 6.119], [9.911, 7.869, 14.942], [3.952, 9.093, 5.721], [9.994, 0.009, 9.616], [4.401, 7.62, 5.185], [2.312, 8.982, 5.762], [0.42, 6.954, 6.899], [0.597, 8.939, 11.515], [8.428, 6.353, 7.397], [4.385, 3.278, 9.555], [5.656, 6.439, 7.208], [2.639, 2.343, 12.969], [4.059, 3.789, 8.06], [2.1, 2.302, 11.433], [3.268, 2.402, 10.332], [7.105, 3.186, 9.21], [4.502, 2.638, 5.668], [7.608, 0.792, 7.6], [0.862, 3.185, 7.596], [8.03, 2.126, 8.471], [6.818, 7.329, 10.976], [5.745, 0.198, 12.054], [0.728, 4.781, 10.258], [9.959, 5.845, 7.638], [2.048, 3.235, 6.496], [8.196, 8.07, 11.15], [10.395, 0.1, 8.033], [6.651, 6.972, 9.426], [1.39, 3.783, 9.023], [3.802, 5.15, 5.864], [3.348, 9.328, 12.06], [7.391, 7.973, 13.785], [8.996, 0.065, 7.171], [3.73, 8.038, 15.286], [6.302, 4.376, 11.527], [0.916, 9.347, 7.772], [2.01, 1.313, 17.26], [5.718, 2.364, 9.405], [4.471, 9.775, 9.791], [6.688, 1.162, 6.284], [2.033, 5.605, 10.943], [2.917, 7.122, 7.38], [9.332, 5.346, 13.917], [1.297, 0.79, 20.755], [6.191, 1.836, 20.074], [5.631, 10.505, 18.281], [6.582, 0.268, 24.811], [9.524, 5.765, 15.87], [2.91, 3.984, 15.715], [8.512, 6.044, 23.171], [8.946, 7.559, 21.051], [6.058, 4.792, 18.88], [9.776, 4.004, 22.43], [7.226, 7.071, 18.722], [9.403, 0.333, 18.626], [9.112, 7.715, 18.951], [1.623, 1.262, 15.742], [4.41, 1.799, 18.774], [5.674, 6.393, 19.994], [0.06, 2.383, 21.416], [5.11, 5.845, 23.68], [9.016, 4.872, 19.9], [5.382, 2.38, 21.927], [4.511, 7.259, 18.562], [3.422, 9.436, 23.639], [6.248, 10.124, 20.137], [10.162, 5.893, 21.78], [7.448, 7.623, 22.465], [2.129, 5.339, 17.98], [2.168, 8.379, 17.991], [2.547, 8.197, 20.835], [6.494, 4.846, 24.654], [5.53, 5.424, 15.401], [0.214, 7.545, 22.935], [5.342, 9.887, 23.62], [2.053, 9.868, 19.509], [6.118, 8.291, 20.932], [7.256, 2.711, 22.721], [6.16, 5.987, 21.94], [1.18, 6.083, 15.664], [3.767, 5.65, 20.452], [1.834, 2.508, 22.556], [8.186, 1.402, 17.515], [2.586, 0.579, 22.383], [5.908, 7.915, 23.791], [10.004, 6.484, 17.718], [8.119, 8.812, 15.388], [0.589, 6.45, 19.919], [6.227, 0.3, 22.003], [4.468, 4.131, 22.657], [6.25, 9.381, 16.068], [3.356, 6.576, 24.183], [2.763, 4.126, 21.538], [0.055, 9.218, 19.823], [0.134, 4.766, 18.806], [8.391, 9.302, 23.082], [9.735, 0.836, 22.526], [0.291, 4.098, 16.801], [8.747, 2.432, 24.76], [2.644, 2.563, 18.039], [1.683, 5.67, 22.148], [4.302, 1.322, 23.207], [2.571, 6.8, 19.296], [9.439, 2.063, 19.769], [8.024, 0.96, 23.641], [1.131, 3.778, 20.286], [10.035, 9.325, 21.874], [8.148, 4.087, 23.856], [8.183, 9.961, 20.0], [3.784, 0.099, 20.497], [8.098, 0.334, 14.948], [2.306, 7.703, 22.938], [1.301, 9.634, 22.687], [6.599, 0.898, 16.345], [6.589, 5.645, 17.058], [4.384, 3.481, 14.28], [7.618, 3.163, 18.849], [9.756, 2.882, 13.389], [7.82, 6.892, 16.152], [5.261, 7.063, 13.972], [5.673, 2.465, 17.435], [0.834, 0.556, 18.115], [8.134, 4.468, 16.933], [5.491, 8.094, 11.58], [9.022, 9.144, 17.487], [1.291, 4.762, 13.356], [1.545, 8.186, 15.617], [0.85, 3.337, 11.259], [7.278, 1.36, 13.073], [1.452, 9.656, 13.888], [9.423, 7.314, 12.678], [4.43, 8.884, 17.149], [0.723, 1.319, 13.824], [3.937, 2.792, 20.528], [1.3, 0.848, 11.429]]}, "notes_on_the_results": {"known_limit": "Where our DFT code holds a lanthanide's 4f shell in the core, it uses pslibrary's PAW files with an added f projector. That projector was set by agreement with VASP, so a repeat in VASP isn't wholly independent. "}, "run_times": ["melt and quench of 2 cells with the learned potential PET-MAD, 64 runs (164 atoms): 3,601 to 6,739 s each on 4 vCPUs (AMD EPYC).", "r²SCAN relaxation in VASP, 128 runs (164 atoms): 1,107 to 6,938 s each on 16 vCPUs (AMD EPYC, Intel Xeon).", "HSE06 single point in VASP, 4 runs (164 atoms): 1,391 to 2,169 s each on 16 vCPUs (AMD EPYC, Intel Xeon)."]}